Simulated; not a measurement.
{"kind": "the pinning of a ferroelectric domain wall by a point defect", "material": "HfO₂", "phase": "the polar orthorhombic phase (Pca2₁), with its long axis a, its polar and spacer layers of oxygen stacked along b, and its polar axis c. Its non-polar parent is taken as the cubic fluorite", "condition": "on its own relaxed lattice", "wall": "180° wall on (100), with the tetragonal pattern reversed and the polar layers in register", "domains": "B is A under the operation (a,b,−c) about a cation's site of the cubic fluorite. The tetragonal pattern is the oxygen columns' alternating shift along a.", "route": "As the wall moves, the threefold oxygens pass through the cations' plane, into the next tetrahedron along c.", "defect": "Al in place of Hf, with a charge of −1", "site": "at (0, 0, 0) of the non-polar parent's cell", "method": "Plane-wave PAW DFT at 0 K, with no applied field and no zero-point energy, in our DFT code, whose builds are named with the runs below. The main method is r²SCAN+rVV10, on whose forces the structures were relaxed. The periodic cell has 192 sites and two walls, and is 42 Å long. Its vectors are held at the clean cell's, midway through a step. The defect repeats every 7.1 Å along the wall, one to 51 Å², and every energy is for that area. A uniform background balances its charge, with no correction. Its images make a charged sheet, whose field can attract a wall that is more polarisable than a domain. One wall was put at 6 places, 2.6 Å apart. At each, the defect began on its own site, wherever the switching had carried that, and its diffusion wasn't searched. Deep in a domain the defect lies 11.8 Å or more from either wall. Each time DFT relaxed it, the learned potential PET-MAD then relaxed 11 shaken copies, and DFT tried the lowest other forms that it found, and those from the wall's other places, if any. PET-MAD also relaxed up to 12 starts each time with one nearby oxygen moved by about 1 Å. DFT tried up to three low forms from those, and any like forms from the other places, short of a hop, which lowered none of the structures. A wall's stated distance leaves out any slide or lean of under a fifth of a step. At its lowest place, the host's moves and any empty site count from a clean cell whose wall lies only about there, which can shift them by 0.1 Å or more. A climbing elastic band joins each place to the next. It began on the clean wall's path, and on another too where PET-MAD found a lower one from other orders of the moving rows. The values in r²SCAN, PBEsol, LDA and HSE06 are single points on the main method's structures, stretched to each one's own lattice, which tend to agree better than separate relaxations would. Our DFT code's energies are on a shifted 2×2×1 k-mesh, at a cutoff of 540 eV (510 in HSE06). Its search for lower electronic states was on for each of those points, which were closed shells, without spin.", "numerical_checks": "For 55 cases in AlN, GaN and ZnO, a cell of 1.5 or 2 times the area, with longer columns, changed 54 bindings by 0.012 eV on average (7% of their mean size, and 0.15 eV at most, though some under 0.04 eV rose by half or more), and one by 0.22 eV, or 46% (GaN's N vacancy with a charge of +3, which took another form in the wider cell). But the barrier through the defect, less the clean wall's, fell in 46 of the 47 that have one, on average by about 100% of its mean size, and in nine enough to change its sign. For three defects in PbTiO₃, at 2.25 times the area, those two changes were 27% and 87%. For six at HfO₂'s Pbca wall, at twice the area, they were 7% and 104%, and for a charged vacancy the second changed sign. At another of HfO₂'s (010) walls three bindings fell by 8 to 38%, most for a charged vacancy that had held the wall partway through a step. So barriers, and such bindings, hold only for the cell that is named. Other walls of fluorites, and the niobates, hadn't been compared so. In 16 cases VASP's bindings on the same structures differed by 4% on average. Three times as many shaken copies changed none of 15 defects in AlN, HfO₂ and PbTiO₃ by over 1 meV, but shakes can miss a lower form altogether. Only fluorites can have had such starts, and the method says if they did. ", "series": ["The 180° wall on (100), with the tetragonal pattern reversed and the polar layers in register, moving so that the threefold oxygens pass through the cations' plane, into the next tetrahedron along c, in HfO₂, on its own relaxed lattice, with a defect at (0, 0, 0) of the non-polar parent's cell, in a supercell of 192 sites, changing the defect", "The 180° wall on (100), with the tetragonal pattern reversed and the polar layers in register, moving so that the threefold oxygens pass through the cations' plane, into the next tetrahedron along c, with Al in place of a cation, with a charge of −1, at (0, 0, 0) of the non-polar parent's cell, in a supercell of 192 sites, changing the crystal"], "lab_check": "No measured wall energy, barrier or binding energy was found for HfO₂ or ZrO₂, so these values are unchecked. Of the first twelve 180° walls calculated in Hf₀.₅Zr₀.₅O₂, the main method's lowest is the one that is locally Pbca, which is the one that has been imaged (PMC8814215). That is a weak test, since earlier calculations agree. A preprint's line scans find more La at two of HfO₂'s walls than in the domains (arXiv:2603.15041), and our mark, set beforehand, was that La paired with a vacancy binds by over 0.05 eV at more than half of the walls. It does so at four of the six that were calculated, one of them by only 0.07 eV, and the other two give no binding, since the vacancy hops. That too is weak, as it tests only a sign, and our rule for telling a hop was settled after those runs.", "doubts": ["Some of these results are doubtful; see the notes after them."], "frame": "The wall lies in the xy plane, with the domain A above it and B below, and a step moves it upwards, so that B grows. From the non-polar parent, A's cations are shifted against its anions towards +x, and B's towards −x, and at a 90° wall both towards +z as well. A row is a line of atoms along x.", "meanings": "The binding energy is how far the lowest of the wall's places lies below the defect deep in the domain that it prefers. It's about zero or negative for a defect that repels the wall. The highest climb is the largest rise from any place to a later one as the wall passes, where steps beyond those calculated are taken to have the clean barrier.", "binding_energy_eV": {"r²SCAN+rVV10": 0.297, "r²SCAN": 0.277, "PBEsol": 0.277, "LDA": 0.326, "HSE06": 0.279}, "energy_deep_in_B_less_that_deep_in_A_eV": {"r²SCAN+rVV10": -0.004, "r²SCAN": -0.006, "PBEsol": -0.005, "LDA": -0.003, "HSE06": -0.007}, "clean_wall's_barrier_eV": {"r²SCAN+rVV10": 0.097, "r²SCAN": 0.09, "PBEsol": 0.103, "LDA": 0.124, "HSE06": 0.097}, "highest_climb_to_pass_the_defect_upwards_and_downwards_eV": {"r²SCAN+rVV10": [0.394, 0.54], "r²SCAN": [0.366, 0.523], "PBEsol": [0.379, 0.546], "LDA": [0.45, 0.611], "HSE06": [0.377, 0.532]}, "agreement": "The methods agree on the sign of the defect's binding energy to the wall, and span 15% of the largest value. The methods agree on the sign of the highest climb to pass the defect, in the harder direction, less the clean wall's barrier, and span 11% of the largest value.", "as_the_wall_passes": {"states": ["defect deep in A", "wall 6.5 Å below the defect", "top of band 1", "wall 3.9 Å below the defect", "top of band 2", "wall 0.4 Å above the defect", "top of band 3", "wall 3.2 Å above the defect", "top of band 4", "wall 6.5 Å above the defect", "defect deep in B"], "energies_eV": {"r²SCAN+rVV10": [0.0, 0.035, 0.18, 0.101, 0.239, -0.301, 0.02, -0.096, 0.088, 0.002, -0.004], "r²SCAN": [0.0, 0.049, 0.192, 0.119, 0.24, -0.283, 0.022, -0.121, 0.078, 0.002, -0.006], "PBEsol": [0.0, 0.048, 0.199, 0.113, 0.265, -0.281, 0.006, -0.079, 0.09, 0.001, -0.005], "LDA": [0.0, 0.038, 0.205, 0.101, 0.281, -0.329, 0.002, -0.065, 0.109, 0.001, -0.003], "HSE06": [0.0, 0.051, 0.203, 0.123, 0.245, -0.287, 0.014, -0.144, 0.083, 0.0, -0.007]}}, "in_r²SCAN+rVV10": {"clean_wall_energy_mJ_per_m2": 268, "single_domain": {"lattice_Å": {"a": 5.231, "b": 5.018, "c": 5.043}, "change_of_polarisation_as_the_wall_passes_by_Berry_phases_µC_per_cm2": 136.1}, "deep_in_A": {"Al in place of Hf": {"distances_to_the_nearest_counter_ions_Å": [1.89, 1.89, 1.97, 2.0, 2.13, 2.17, 2.75, 3.14], "Bader_charge": 2.59}, "furthest_move_of_a_host_atom": "O, by 0.24 Å"}, "deep_in_B": {"Al in place of Hf": {"distances_to_the_nearest_counter_ions_Å": [1.89, 1.9, 1.97, 2.0, 2.13, 2.15, 2.76, 3.14], "Bader_charge": 2.59}, "furthest_move_of_a_host_atom": "O, by 0.25 Å"}, "at_the_lowest_of_the_wall's_places": {"Al in place of Hf": {"distances_to_the_nearest_counter_ions_Å": [1.83, 1.92, 1.92, 1.96, 2.07, 2.56, 2.97, 3.21], "Bader_charge": 2.59}, "furthest_move_of_a_host_atom": "O, by 0.43 Å"}}, "from_the_last_filled_level_to_the_first_empty_one_on_the_k-mesh_deep_in_A_deep_in_B_and_at_the_lowest_place_eV": {"about": "The charged sheet bends the bands across this cell, which can narrow these by 1 eV or more, and in a squat cell its images can widen them. So they're neither the crystal's gap nor a lone defect's level.", "r²SCAN+rVV10": [4.27, 4.27, 3.95], "HSE06": [5.33, 5.34, 5.0], "with_the_walls_and_no_defect": {"r²SCAN+rVV10": 4.75, "HSE06": 5.88}}, "structure_in_r²SCAN+rVV10": {"about": "The atoms within 3.9 Å of the defect at the lowest of the wall's places, in Å from it.", "atoms": ["Al 0.000 0.000 0.000", "O -0.488 1.628 -0.688", "O 1.309 -0.777 -1.168", "O 0.603 0.818 1.633", "O -1.107 -1.118 1.174", "O -1.157 -0.943 -1.434", "O 1.405 -1.678 1.325", "O -2.815 0.816 0.458", "O -0.203 -3.128 -0.684", "O 3.048 0.878 0.560", "Hf -2.275 -2.291 -0.224", "O 2.045 1.781 -1.930", "Hf 0.162 -2.256 -2.479", "Hf 2.509 -0.087 2.261", "Hf -2.621 -0.045 2.312", "Hf 2.603 -2.359 -0.216", "O -0.529 1.002 -3.343", "Hf -0.021 -2.338 2.662", "Hf 0.133 2.682 -2.391", "Hf -2.440 2.658 -0.216", "Hf 0.053 2.540 2.589", "Hf -2.412 0.039 -2.794", "Hf 2.640 0.026 -2.753", "O 1.384 3.414 1.183", "Hf 2.768 2.726 -0.224"]}, "notes_on_the_results": {"doubts": ["From 2 of its places all or part of the flat wall leant or moved, as it relaxed or in the search for lower forms.", "At its lowest place the wall is partway through a step. Holding it there costs more for a larger area, so the binding depends on the defects' spacing."]}, "run_times": ["r²SCAN+rVV10 relaxation of the unit cell in our DFT code, with starts or steps proposed by the learned potential PET-MAD, and its Berry phases (12 atoms): 73 s on 8 vCPUs (AMD EPYC).", "r²SCAN+rVV10 relaxations and elastic bands of a clean wall in our DFT code, with starts or steps proposed by the learned potential PET-MAD (96 atoms): 1,931 s on 8 vCPUs (AMD EPYC).", "r²SCAN+rVV10 single points in our DFT code, with a search for lower electronic states (96 atoms): 954 s on 8 vCPUs (AMD EPYC).", "r²SCAN+rVV10 relaxations and elastic bands of the clean wall in the defect's cell, in our DFT code, with starts or steps proposed by the learned potential PET-MAD (192 atoms): 2,864 s on 32 vCPUs (AMD EPYC).", "r²SCAN+rVV10 relaxations of the defect with the wall at one place, in our DFT code, with starts or steps proposed by the learned potential PET-MAD, 8 runs (192 atoms): 274 to 516 s each on 16 vCPUs (AMD EPYC).", "r²SCAN+rVV10 relaxations in our DFT code, where the defect's forms at the wall's places differed, from each other's (192 atoms): 3,605 s on 16 vCPUs (AMD EPYC).", "a search by the learned potential PET-MAD for forms of the defect with one anion moved far, and r²SCAN+rVV10 relaxations in our DFT code of any low ones, 8 runs (192 atoms): 80 to 510 s each on 16 vCPUs (Intel Xeon).", "r²SCAN+rVV10 elastic bands of one step of the wall, in our DFT code, with starts or steps proposed by the learned potential PET-MAD, 4 runs (192 atoms): 1,618 to 3,062 s each on 16 vCPUs (AMD EPYC).", "r²SCAN+rVV10 single points in our DFT code, with a search for lower electronic states, 2 runs (192 atoms): 1,357 to 3,185 s each on 16 vCPUs (AMD EPYC).", "r²SCAN relaxation of the unit cell in our DFT code, with starts or steps proposed by the learned potential PET-MAD, and its Berry phases (12 atoms): 61 s on 8 vCPUs (AMD EPYC).", "r²SCAN single points in our DFT code, with a search for lower electronic states, 2 runs (192 atoms): 1,471 to 3,511 s each on 16 vCPUs (AMD EPYC).", "PBEsol relaxation of the unit cell in our DFT code, with starts or steps proposed by the learned potential PET-MAD, and its Berry phases (12 atoms): 63 s on 8 vCPUs (AMD EPYC).", "PBEsol single points in our DFT code, with a search for lower electronic states, 2 runs (192 atoms): 311 to 868 s each on 16 vCPUs (AMD EPYC).", "LDA relaxation of the unit cell in our DFT code, with starts or steps proposed by the learned potential PET-MAD, and its Berry phases (12 atoms): 55 s on 8 vCPUs (AMD EPYC).", "LDA single points in our DFT code, with a search for lower electronic states, 2 runs (192 atoms): 309 to 716 s each on 16 vCPUs (AMD EPYC).", "HSE06 relaxation of the unit cell in our DFT code, with starts or steps proposed by the learned potential PET-MAD (12 atoms): 63 s on 8 vCPUs (AMD EPYC).", "HSE06 single points in our DFT code, with a search for lower electronic states, 2 runs (192 atoms): 183 to 287 s each on one H200."]}